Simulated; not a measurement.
{"formula": "Nd2Co2Al", "space_group": "Immm", "property": "electron–phonon coupling and superconductivity", "method": {"name": "An attempt at harmonic phonons and their coupling to the electrons by linear response in r²SCAN, without spin–orbit coupling, and then at the isotropic Eliashberg equations, with an assumed μ* of 0.13, the conventional value (arXiv:cond-mat/9604124), which we take at the phonons' root mean square energy", "program": "our DFT code", "known_error": "In our tests on 39 superconductors it gave 0.3 to 5.5 times the measured transition temperature, and typically 1.3 times, on 20 its λ was typically 1.5 times the value inferred from experiment, and a few metals that hardly superconduct, or don't, got transitions of up to 12 K, but no crystal in those tests has 4f moments."}, "notes": ["Our DFT code relaxed the crystal again in r²SCAN, where its volume is 4.2% smaller, its cell's proportions change by 12% and its atoms move by up to 0.10 Å. Linear response gave its harmonic phonons and their coupling to the electrons, on a mesh that stands for a supercell 12 Å wide. The electrons' smearing of 0.4 eV, with which the phonons were calculated, can hide a weak charge-density wave. For the sums over the Fermi surface, the phonons and their coupling were interpolated onto a much denser mesh.", "Spin fluctuations are left out, and if they are strong here they would lower the transition, or remove it. The 4f moments of Nd, which would break the pairs and could remove any transition, are left out.", "The remaining notes are on the crystal's structure and ground state.", "Nd is calculated as trivalent, with its 4f electrons held in the core, so their moment and levels are left out. Its PAW file is pslibrary's, regenerated with an added f projector that was set by agreement with VASP.", "r²SCAN puts the magnetic metals Cr, Fe and Co too low in energy beside many of their compounds, so one that has been made can seem unstable, most of all where that element is among its competing phases.", "r²SCAN can give a metal moments that are too large, or that the real one lacks, and can choose the wrong order."], "caution": "Some of these results are doubtful; see the notes after them.", "structure": {"cell": {"a": 4.292, "b": 5.156, "c": 9.285}, "sites": [["Nd", "4i", 0, 0, 0.3069], ["Co", "4g", 0, 0.2666, 0], ["Al", "2b", 0, 0.5, 0.5]], "relaxed_in": "r²SCAN", "starting_structure": "a calculated one from the Materials Project"}, "values": {"electron_phonon_coupling_lambda": null, "superconducting_temperature_without_4f_moments_K": null}, "ground_state": {"method": "r²SCAN", "program": "our DFT code", "energy_above_hull_meV_per_atom": 76, "magnetic_order_without_4f_moments": "ferromagnetic"}, "notes_on_the_results": {"notes": ["No value is given. The ground state has moments, which a run in PBEsol didn't keep, and this calculation is of the crystal without them.", "The run's numbers follow all the same. They may be far off.", "Coupling: λ = 0.66, with 0.80 states per eV per atom at r²SCAN's Fermi level. The phonons that couple have a logarithmic mean of 12.3 meV and a root mean square of 14.8 meV, so λ⟨ω²⟩ = 143 meV². That product goes inversely as the mass of the atoms that move, so it weighs light atoms most, and compares the strength of scattering only between crystals of like masses. The highest phonon is 32.3 meV.", "Phonons under 12.6 meV give half of λ. By wavevector, the 35% of the zone that couples most strongly gives half. The three lowest of the 15 branches give 28%. By the atoms that move, Nd gives 0.30, Co gives 0.31 and Al gives 0.04.", "Transition: the isotropic Eliashberg equations give 2.8 K with an assumed repulsion of μ* = 0.13 at the phonons' root mean square energy, 4.0 K with 0.10 and 1.9 K with 0.16. McMillan's formula gives 3.1 K, and Allen and Dynes's 3.2 K.", "The anisotropic equations, which let the gap vary over the Fermi surface as it can in a clean crystal, and follow the density of states away from the Fermi level, give 2.9 K. At a quarter of that temperature, the middle 90% of the states at the Fermi level have gaps of 0.32 to 0.53 meV, a spread of 49% of their mean.", "The coupling makes the electrons 1 + λ = 1.66 times as heavy, and with that their heat capacity over the temperature is γ = 15.64 mJ/(mol K²) per formula unit. The bands alone give a plasma energy of E = 3.0 eV and a Fermi speed of v = 0.29 × 10⁶ m/s, in the mean over directions. Without defects, the London penetration depth is then ħc√(1 + λ)/E = 84 nm. Mitrović's fit gives a superconducting gap of Δ = 0.435 meV for the isotropic transition, and so a coherence length of ħv/(πΔ(1 + λ)) = 84.9 nm.", "With an eighth of the points on the mesh for the Fermi surface, λ comes out within 1%, and the transition within 0.1 K. The density of states on the mesh for the Fermi surface is 4% below the converged one, so λ is probably about as much too low. The figure that is given for the states at the Fermi level is the converged one, and not the mesh's. The phonons' own mesh wasn't refined. At q = (0, 0.5, 0.5) and q = (0.5, 0, 0.5) in the reciprocal axes of the cell that is given, where a distortion would double the primitive cell, the phonons are merely interpolated, so an instability there could be missed."]}, "run_times": {"this_property": ["Our DFT code, r²SCAN single point, 2 runs (5 atoms): 4 s (96 k-points) and 9 s (864 k-points) on 4 vCPUs (AMD EPYC).", "Our DFT code, r²SCAN relaxation (5 atoms, 432 k-points, 7 steps): 12 s on 4 vCPUs (AMD EPYC).", "Our DFT code, r²SCAN DFPT electron–phonon coupling with its ground state, Boltzmann resistivity and Eliashberg equations (5 atoms, 432 k-points, 16-point q-mesh, 8,192-point fine k- and q-mesh): 69 min on 60 vCPUs (Intel Xeon).", "Together these used 69 vCPU-hours."]}}